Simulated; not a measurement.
{"formula": "MgMn2I6", "space_group": "C2/m", "property": "band gap", "method": {"name": "HSE06, without phonons or spin–orbit coupling, but for the values that name the coupling", "program": "dft", "known_error": "We have no test on such magnets, and in our tests on 44 magnetic insulators of 3d metals HSE06 missed the measured gap by 0.7 eV on average."}, "notes": ["Whether the gap is direct is judged in the zone of the magnetic cell, which is twice as large as the crystal's primitive cell and folds its bands.", "Excitations within a partly filled d shell can absorb light far below this gap.", "That is with the moments along c, and is only an estimate, since a magnet's band edges may be other states in the two methods.", "The remaining notes are on the crystal's structure and ground state.", "r²SCAN+U+rVV10 can choose the wrong magnetic order, or give one to a crystal that really has none."], "caution": "The crystal's structure or ground state is in some doubt; see the notes after the results.", "structure": {"cell": {"a": 18.236, "b": 4.148, "c": 8.384, "beta": 104.14}, "sites": [["Mg", "2a", 0, 0, 0], ["Mn", "4i", 0.3334, 0, 0.6667], ["I", "4i", 0.1652, 0, 0.0878], ["I", "4i", 0.1684, 0, 0.5789], ["I", "4i", 0.4984, 0, 0.7541]], "relaxed_in": "r²SCAN+U+rVV10 (U = 1.7 eV on Mn)", "starting_structure": "a calculated one from the Alexandria database"}, "values": {"band_gap_eV": 3.46, "gap_type": "direct", "least_direct_gap_eV": 3.46, "band_gap_with_spin_orbit_eV": 3.35, "sizes_of_the_largest_moments_within_atomic_spheres_μB": {"Mn": 4.63}}, "ground_state": {"method": "r²SCAN+U+rVV10", "program": "dft", "energy_above_hull_meV_per_atom": 0, "band_gap_eV": 2.99, "band_gap_with_spin_orbit_eV": 2.88, "magnetic_order": "antiferromagnetic"}, "notes_on_the_results": {"notes": ["The gap with spin–orbit coupling is HSE06's, less the 0.11 eV that the coupling takes from the gap in r²SCAN+U+rVV10 on this structure.", "The remaining notes are on the crystal's structure and ground state.", "The ground state's band edges weren't searched for again with spin–orbit coupling, so its gap with that may be too wide."]}, "run_times": {"this_property": ["HSE06 single point with band energies (18 atoms, 15 k-points, bands at 8 k-points, spin-polarised): 72 s on 32 vCPUs (Intel Xeon).", "PBEsol+U single point (18 atoms, 12 k-points, spin-polarised): 27 s on 4 vCPUs (Intel Xeon).", "HSE06 single point (18 atoms, 15 k-points, spin-polarised): 86 s on 16 vCPUs (Intel Xeon).", "Together these used 63 vCPU-minutes."]}}